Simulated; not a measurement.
{"formula": "LaAuGe", "space_group": "P6_3mc", "property": "electric field gradients and quadrupole couplings", "method": {"name": "r²SCAN", "program": "dft", "known_error": "These runs use's own PAW data, which differ from the ground state's."}, "notes": ["The gradients are for atoms at rest. Vzz is the tensor's principal value of largest size. A coupling is the size of eQVzz/h, for the isotope's tabulated quadrupole moment Q (Stone, IAEA, INDC(NDS)-0833, 2021).", "Spin–orbit coupling is left out, which can move the gradients at and beside Au. In our tests it moved some heavy elements' by next to nothing, and Bi's in Bi₂Se₃ by over half."], "caution": "Some of these results are doubtful; see the notes after them.", "structure": {"cell": {"a": 4.49, "c": 8.216}, "sites": [["La", "2a", 0, 0, 0], ["Au", "2b", "1/3", "2/3", 0.2389], ["Ge", "2b", "1/3", "2/3", 0.7719]], "relaxed_in": "r²SCAN", "starting_structure": "a measured one from the Crystallography Open Database"}, "values": {"sites": {"La": {"Vzz_1e21_V_per_m2": -0.43, "asymmetry": 0.0, "isotope": "139La", "quadrupole_coupling_size_MHz": 2.13, "highest_NQR_line_MHz": 0.457}, "Au": {"Vzz_1e21_V_per_m2": 43.0, "asymmetry": 0.0, "Vzz_axis": "along c", "isotope": "197Au", "quadrupole_coupling_size_MHz": 569, "highest_NQR_line_MHz": 284}, "Ge": {"Vzz_1e21_V_per_m2": -4.7, "asymmetry": 0.0, "isotope": "73Ge", "quadrupole_coupling_size_MHz": 22.3, "highest_NQR_line_MHz": 3.71}}}, "ground_state": {"method": "r²SCAN", "program": "dft", "energy_above_hull_meV_per_atom": 0, "magnetic_order": "none"}, "notes_on_the_results": {"notes": ["By Löwdin's projections in the DFT code, Au's d orbitals hold 9.56 electrons, and dxy + dx²−y² − (dxz + dyz)/2 − dz² is −0.07, with z along the axis of Vzz. These counts move charge from anions to cations, so they compare only between sites with like neighbours, and to about 0.03 electron. A positive imbalance makes Vzz more positive, but uneven p orbitals, which aren't counted, often outweigh it.", "The gradient at Au is less sure than the known error says. Those of linear gold(I) were 11 to 38% too small, and those of square-planar gold(III) up to 1.9 mm/s off, most of all where the measured one is near zero.", "At La and Ge, a coarser mesh of k-points may change the gradient by up to a quarter, or by 0.04 × 10²¹ V/m² where it is small."]}, "run_times": {"this_property": ["r²SCAN single point with electric field gradients (6 atoms, 3,240 k-points): 68 s on 4 vCPUs (Intel Xeon).", "r²SCAN single point with electric field gradients on a coarser k-mesh as a check (6 atoms, 1,568 k-points): 32 s on 4 vCPUs (Intel Xeon).", "r²SCAN single point (6 atoms, 726 k-points): 19 s on 4 vCPUs (AMD EPYC).", "Together these used 7.9 vCPU-minutes."]}}